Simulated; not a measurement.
{"what": "Modifying a surface, as before an etch: added Br, on bare Cu(110)", "coverage": "1 Br atom in the cell, which is 1.4 per nm², or 1/8 for each (1×1) cell of the unreconstructed face", "series": "The coverage changes, through 1, 2, 4, 6, 8 and 12 in the cell.", "method": "Plane-wave PAW DFT in our DFT code, with a smooth cutoff centred on 570 eV, a Γ-centred 3×5 mesh, a dipole correction, and Gaussian smearing of 0.2 eV, extrapolated to zero. Slabs and gases were relaxed in r²SCAN+rVV10. RPBE and rev-vdW-DF2 are single points on the r²SCAN+rVV10 structures and lattice, and of those only rev-vdW-DF2 has dispersion. The cell keeps the untreated lattice, so a modified layer can be strained. Energies have no zero-point, thermal or spin–orbit terms, and none is a barrier. Each slab's energy had a search for lower electronic states, spin-polarised ones included. Each gas is the lowest of a few shapes, in each functional's own lowest spin, which needn't be the measured ground state.", "starting_surface": "Cu₆₄, over 71.7 Å². The slab was cut from the bulk crystal, with 8 atomic layers. The lowest 3 are held at the bulk's places.", "search": "Basin hopping with short anneals, on the learned potentials PET-MAD-XS and PET-MAD-S (1.6), which have no spin, tried 6,963 structures, with the added atoms on the surface, in its bonds and beneath it. The lowest structures with other added elements were also tried here, first on a learned potential. The surface's own atoms could move, but none was added or lost. A structure didn't count if a molecule had come off, if two like added atoms had bonded, if one lay among the held atoms, or if it stood over 6 Å above the starting top. DFT calculated 3 of them and relaxed 3, with PET-MAD-S choosing the optimiser's steps. DFT ranked them without spin, apart from the few that had a search for lower states. The lowest in this cell needn't be the real surface's form, nor one that it can reach.", "known_errors": "This kind's check against measurements passed for structures, and missed for energies and levels. In r²SCAN+rVV10, 25 bond lengths of adatoms on metals, Si and Ge were off by a mean 1.3% (0.03 Å), and the commonest site was right in all 30 layers, though for I on Ni(100) the lowest structure was a rebuilt one, and not the measured overlayer. It overbound H, O, Cl and I on metals by a mean 12% of the bond to the free atom (0.41 eV in 14 cases, against a mark of 8%), and by 28% in the four with a halogen. On those 14, rev-vdW-DF2 erred by 12% and RPBE by 5%. They take the lowest calculated coverage, which can be below the measured one. In r²SCAN+rVV10, eight changes of a work function, ionisation energy or electron affinity were off by a mean 38% (0.51 eV, against a mark of 25%), and 11 of 12 measured signs were right. The largest error was 87% (2.6 eV), for O on diamond, where the search found a rebuilt layer that the real surface needn't have. Against nine measured enthalpies of reactions among main-group gases, the bare electronic energies were off by a mean 2% (0.16 eV) in r²SCAN+rVV10, 8% in RPBE, 5% in rev-vdW-DF2 and 2% in HSE06. Against four of tungsten's fluorides, which also lack spin–orbit coupling, r²SCAN+rVV10 overbound by a mean 7% (0.9 eV). Removal energies haven't been checked against measurements, and aren't etch rates. They can jump by several eV between coverages, with how well the hole heals. Of about 1,600 whose remaining atoms another calculation also reached, a fifth were over 10% lower with the rest in its lowest known form. RPBE's removal energies can be far below the others'. In one test each on Si, TiN and HfO₂, relaxing the slabs in RPBE at its own volume raised them by 1, 5 and 19% (up to 0.65 eV), which closed under a fifth of that difference. A second search, twice as hard and from another seed, ended over 0.05 eV a cell above or below the first in 3 of 78 plain overlayers, and in 33 of 76 rebuilt layers. Those 33 differed by a median 3% of the mean reaction energy (0.04 eV), and four by over 10%. On the same structures and one k-point, VASP differed from our DFT code by a mean 0.7% in both 173 reaction energies (0.01 eV) and 100 removal energies (0.03 eV).", "lowest_structure_in_r²SCAN+rVV10": "The added atoms lie on the surface, and break none of its back bonds.", "reaction_energies_eV (negative is downhill)": [{"reaction": "1/2 Br₂(g) → Br(surface)", "mean_from_the_starting_surface": {"r²SCAN+rVV10": -2.35, "RPBE": -1.63, "rev-vdW-DF2": -2.01}, "methods_on_its_sign": "they agree"}, {"reaction": "Br(g) → Br(surface)", "mean_from_the_starting_surface": {"r²SCAN+rVV10": -3.52, "RPBE": -2.74, "rev-vdW-DF2": -3.25}, "methods_on_its_sign": "they agree"}, {"reaction": "HBr(g) → Br(surface) + 1/2 H₂(g)", "mean_from_the_starting_surface": {"r²SCAN+rVV10": -1.83, "RPBE": -1.15, "rev-vdW-DF2": -1.56}, "methods_on_its_sign": "they agree"}], "taking_off_an_atom": {"about": "The energy to take one atom of the surface into the gas, alone or with ligands from within 5 Å. PET-MAD-S ranked up to 12 unlike atoms that have enough within that reach, mostly with only their own and the nearest others, and DFT relaxed what the easiest of those left behind. That had no further search, so each value is an upper bound on its reaction's energy in this cell. A lone atom was taken from a modified site. Bonds and moves are net changes, since a like atom can drop into the hole. Only these products were tried.", "from_this_surface": [{"leaves_as": "Cu(g)", "its_unpaired_electrons_in_r²SCAN+rVV10": 1, "energy_eV": {"r²SCAN+rVV10": 4.43, "RPBE": 3.28, "rev-vdW-DF2": 3.85}, "methods_on_the_sign": "they agree", "bonds_cut": {"Cu–Cu": 7, "Cu–Br": 1}, "net_bonds_gained_by_the_rest": {"Cu–Br": 3}, "atoms_tried": 1, "largest_move_of_the_rest_Å": 1.96}, {"leaves_as": "CuBr(g)", "its_unpaired_electrons_in_r²SCAN+rVV10": 0, "energy_eV": {"r²SCAN+rVV10": 4.45, "RPBE": 2.84, "rev-vdW-DF2": 3.75}, "methods_on_the_sign": "they agree", "bonds_cut": {"Cu–Cu": 7, "Cu–Br": 2}, "its_ligands": "It had none of its 1 ligand, and took 1 from other atoms.", "atoms_tried": 4, "largest_move_of_the_rest_Å": 0.11}], "from_the_starting_surface": [{"leaves_as": "Cu(g)", "its_unpaired_electrons_in_r²SCAN+rVV10": 1, "energy_eV": {"r²SCAN+rVV10": 4.51, "RPBE": 3.31, "rev-vdW-DF2": 3.91}, "methods_on_the_sign": "they agree", "bonds_cut": {"Cu–Cu": 7}, "atoms_tried": 3, "largest_move_of_the_rest_Å": 0.06}]}, "the_modified_layer": {"about": "All in r²SCAN+rVV10, as means over each group. For the surface's own atoms, two numbers are the values before and after the modification. Bonds are judged by distance. A back bond joins two of the starting surface's atoms, other than H and terminal groups, and counts as broken once it's 25% longer or another atom has gone into it. ICOHP (more negative for a stronger covalent bond, and not a bond energy) and the bond order ICOBI come from our DFT code's own, still provisional projection, and compare only between bonds of the same elements. Bader's charges are left out where their basins are in doubt. Löwdin's depend on the projection, and show only trends.", "added_atoms": [{"atoms": "1 Br, bonded to 2 Cu", "height_over_those_Å": 2.0, "Bader_charge_e": -0.48, "Löwdin_charge_e": -0.47, "Br–Cu": {"length_Å": 2.373, "ICOHP_eV": -1.7, "ICOBI": 0.26}}], "lowest_and_highest_added_atom_over_the_starting_top_Å": [2.07, 2.07], "mean_distance_to_the_nearest_like_added_atom_Å": {"Br": 7.12}, "the_surface's_atoms": [{"atoms": "2 Cu, bonded to 1 Br of the added atoms", "rise_Å": 0.08, "Bader_charge_e": [0.0, 0.17], "change_of_Löwdin_charge_e": 0.18, "back_bonds_an_atom": {"before": 7.0, "kept": 7.0}, "kept_back_bonds": {"to": "Cu", "length_Å": [2.474, 2.514], "ICOHP_eV": [-0.93, -0.85], "ICOBI": [0.142, 0.127]}}], "broken_back_bonds_in_the_cell": 0}, "levels_eV": {"work_function_before_and_after": {"r²SCAN+rVV10": [4.54, 4.96], "RPBE": [4.3, 4.72], "rev-vdW-DF2": [4.73, 5.09]}, "its_change": {"r²SCAN+rVV10": 0.42, "RPBE": 0.42, "rev-vdW-DF2": 0.37}}, "other_structures": {"others_that_r²SCAN+rVV10_relaxed_to_within_0.01_to_0.2_eV_a_cell": 1, "some_with_other_sites_or_bonds (which needn't be the next lowest)": [{"r²SCAN+rVV10_energy_above_this_one_eV_a_cell": 0.08, "added_atoms": "1 Br bonded to 4 Cu. Broken bonds of the surface's own: 0."}]}, "structure": {"about": "Relaxed in r²SCAN+rVV10, in Cartesian Å, and without its 32 deepest atoms.", "cell": [[10.07, 0.0, 0.0], [0.0, 7.121, 0.0], [0.0, 0.0, 28.0]], "added": ["Br 3.77 0.00 12.80"], "others": ["Cu 5.06 7.12 10.80", "Cu 2.49 7.12 10.80", "Cu 7.56 7.12 10.71", "Cu 10.05 7.12 10.71", "Cu 10.07 3.56 10.71", "Cu 7.55 3.56 10.71", "Cu 5.04 3.56 10.70", "Cu 2.51 3.56 10.70", "Cu 6.29 1.77 9.57", "Cu 1.25 5.35 9.57", "Cu 1.25 1.77 9.57", "Cu 6.29 5.35 9.57", "Cu 8.81 1.79 9.57", "Cu 8.81 5.33 9.57", "Cu 3.77 1.78 9.55", "Cu 3.77 5.34 9.55", "Cu 5.04 0.00 8.31", "Cu 2.51 0.00 8.31", "Cu 7.55 0.00 8.27", "Cu 10.07 0.00 8.27", "Cu 5.04 3.56 8.27", "Cu 2.51 3.56 8.27", "Cu 10.07 3.56 8.26", "Cu 7.55 3.56 8.26", "Cu 3.78 1.77 7.03", "Cu 3.78 5.35 7.03", "Cu 8.81 1.78 7.03", "Cu 8.81 5.34 7.03", "Cu 6.29 1.78 7.03", "Cu 6.29 5.34 7.03", "Cu 1.26 1.78 7.03", "Cu 1.26 5.34 7.03"]}, "run_times": ["r²SCAN+rVV10 relaxation of the starting surface in our DFT code, with other functionals' single points (64 atoms): 1,625 s on 16 vCPUs (AMD EPYC).", "r²SCAN+rVV10 relaxations of a gas in our DFT code, with other functionals' single points, 6 runs (1 to 2 atoms): 29 to 625 s each on 8 vCPUs (AMD EPYC, Intel Xeon).", "relaxations with the treatment undone, on the learned potential PET-MAD-S (1.6): 25 s on 32 vCPUs (AMD EPYC).", "r²SCAN+rVV10 relaxations of the surfaces that products leave behind, in our DFT code, with other functionals' single points, 2 runs (63 atoms): 877 to 1,279 s each on 32 vCPUs (AMD EPYC).", "basin hopping on the learned potentials PET-MAD-XS and PET-MAD-S (1.6), 2 runs (65 atoms): 511 to 647 s each on 16 vCPUs (Intel Xeon).", "r²SCAN+rVV10 relaxations of a coverage's candidates in our DFT code, with other functionals' single points (65 atoms): 972 s on 32 vCPUs (AMD EPYC).", "relaxations with a learned potential, and not DFT (65 atoms): 1 s on one shared H100."]}